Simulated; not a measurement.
{"series": "On fluorinated monoclinic ZrO₂(-111), with 18.0 F per nm², one Zr atom takes one hfac after another", "what_changes": "their number", "about": "These values are gathered from the members' own records, and the series may have further members that aren't given here. A pair of members is compared in the methods that have both. The methods disagree on it if two put it in opposite orders, each by more than any stated margin, and it's otherwise too close to tell if one is within that margin. Signs are counted likewise. A percentage is null where the mean size is within the margin. Agreement between methods doesn't show that they're right.", "quantities": [{"quantity": "the energy to take up the last ligand from its acid, in eV", "methods_and_checks": ["A model of a step in thermal atomic layer etching. Materials and reagents are varied systematically, so this pair needn't be a known or workable etch. Each value is the energy of its equation's right side less the left, so a large positive one is a very unfavourable step. What isn't in square brackets is a gas. Each gas is the one written molecule, though some would condense or form dimers, as those of Al and Ga do strongly. Plane-wave PAW DFT, with no zero-point terms. Learned potentials proposed the structures, r²SCAN+rVV10 converged them, and any other method is a single point on those. RPBE has no dispersion term, so can put a state that dispersion binds, as it does a large adsorbed molecule, far too high. This sort missed our check against the temperatures at which chlorosilanes and TiCl₄ begin to etch fluoride powders, which tests only an order. Over 17 cases, the energy of an atom's whole removal from one flat face in r²SCAN+rVV10 put 28 of 38 like pairs (74%) in the measured order, where the mark was 75% and chance gives 50%. Those cases rest on seven slabs, and no other ligand or sort of surface was tested. With two or more ligands on the atom, one search alone can miss a far lower form. "], "members": [{"member": "1", "note": "[surface] + Hhfac → [Zr with 1 hfac] + HF. It starts from a rebuilt surface, 0.85 eV below the prepared one in r²SCAN+rVV10, in which the Zr atom has already come out onto the surface, 6.4 Å from its site, and has 6 F as neighbours. An O and an F have also traded sites 8 Å from that atom, which gives 0.2 eV of that gain. With 1 hfac, 1 of the surface's own O has changed site. That state's energy includes this, on which the methods can differ much. With 1 hfac, the Zr atom has moved 6.4 Å from its place in the rebuilt surface. hfac is hexafluoroacetylacetonate. The whole face can rebuild to a lower form. Its own record lists a doubt.", "r²SCAN+rVV10": -0.64, "HSE06-D3(BJ)": -0.58, "rev-vdW-DF2": -0.28, "RPBE": 1.19, "ωB97M-V": -0.75}, {"member": "2", "note": "[Zr with 1 hfac] + Hhfac → [Zr with 2 hfac] + HF. It starts from a rebuilt surface, 0.85 eV below the prepared one in r²SCAN+rVV10, in which the Zr atom has already come out onto the surface, 6.4 Å from its site, and has 6 F as neighbours. An O and an F have also traded sites 8 Å from that atom, which gives 0.2 eV of that gain. With 1 hfac, 1 of the surface's own O has changed site. That state's energy includes this, on which the methods can differ much. With 1 hfac, the Zr atom has moved 6.4 Å from its place in the rebuilt surface. With 2 hfac, 1 of the surface's own O has changed site. That state's energy includes this, on which the methods can differ much. hfac is hexafluoroacetylacetonate. The whole face can rebuild to a lower form. Its own record lists a doubt.", "r²SCAN+rVV10": -0.5, "HSE06-D3(BJ)": -0.47, "rev-vdW-DF2": -0.31, "RPBE": 0.44, "ωB97M-V": -0.54}, {"member": "3", "note": "[Zr with 2 hfac] + Hhfac → [Zr with 3 hfac] + HF. It starts from a rebuilt surface, 0.85 eV below the prepared one in r²SCAN+rVV10, in which the Zr atom has already come out onto the surface, 6.4 Å from its site, and has 6 F as neighbours. An O and an F have also traded sites 8 Å from that atom, which gives 0.2 eV of that gain. With 2 hfac, 1 of the surface's own O has changed site. That state's energy includes this, on which the methods can differ much. With 3 hfac, 1 of the surface's own O has changed site. That state's energy includes this, on which the methods can differ much. With 3 hfac, the Zr atom has moved 6.5 Å from its place in the rebuilt surface. hfac is hexafluoroacetylacetonate. The whole face can rebuild to a lower form. Its own record lists a doubt.", "r²SCAN+rVV10": -0.01, "HSE06-D3(BJ)": 0.23, "rev-vdW-DF2": 0.2, "RPBE": 1.26, "ωB97M-V": -0.02}, {"member": "4", "note": "[Zr with 3 hfac] + Hhfac → [Zr with 4 hfac] + HF. It starts from a rebuilt surface, 0.85 eV below the prepared one in r²SCAN+rVV10, in which the Zr atom has already come out onto the surface, 6.4 Å from its site, and has 6 F as neighbours. An O and an F have also traded sites 8 Å from that atom, which gives 0.2 eV of that gain. With 3 hfac, 1 of the surface's own O has changed site. That state's energy includes this, on which the methods can differ much. With 3 hfac, the Zr atom has moved 6.5 Å from its place in the rebuilt surface. With 4 hfac, 1 of the surface's own O has changed site. That state's energy includes this, on which the methods can differ much. With 4 hfac, the Zr atom has moved 2.4 Å from its place in the rebuilt surface, and is already partly removed. hfac is hexafluoroacetylacetonate. The whole face can rebuild to a lower form. Its own record lists a doubt.", "r²SCAN+rVV10": 0.49, "HSE06-D3(BJ)": 0.7, "rev-vdW-DF2": 0.65, "RPBE": 1.87, "ωB97M-V": 0.44}], "agreement": {"margin": 0.03, "all methods but RPBE": {"on_each_member's_sign": {"agree": 3, "disagree": 0, "too_close_to_tell": 1}, "on_each_pair's_order": {"agree": 5, "disagree": 0, "too_close_to_tell": 1}}, "all methods": {"on_each_member's_sign": {"agree": 1, "disagree": 2, "too_close_to_tell": 1}, "on_each_pair's_order": {"agree": 5, "disagree": 1}}, "HSE06-D3(BJ) against r²SCAN+rVV10": {"on_each_member's_sign": {"agree": 3, "disagree": 0, "too_close_to_tell": 1}, "on_each_pair's_order": {"agree": 6, "disagree": 0}, "mean_difference": 0.135, "mean_absolute_difference_as_percent_of_the_mean_size": 32.9, "mean_absolute_difference_in_changes_between_members_as_percent_of_their_mean_size": 20.1}, "rev-vdW-DF2 against r²SCAN+rVV10": {"on_each_member's_sign": {"agree": 3, "disagree": 0, "too_close_to_tell": 1}, "on_each_pair's_order": {"agree": 5, "disagree": 0, "too_close_to_tell": 1}, "mean_difference": 0.23, "mean_absolute_difference_as_percent_of_the_mean_size": 56.1, "mean_absolute_difference_in_changes_between_members_as_percent_of_their_mean_size": 16.0}, "ωB97M-V against r²SCAN+rVV10": {"on_each_member's_sign": {"agree": 3, "disagree": 0, "too_close_to_tell": 1}, "on_each_pair's_order": {"agree": 6, "disagree": 0}, "mean_difference": -0.0525, "mean_absolute_difference_as_percent_of_the_mean_size": 12.8, "mean_absolute_difference_in_changes_between_members_as_percent_of_their_mean_size": 8.0}, "RPBE against r²SCAN+rVV10": {"on_each_member's_sign": {"agree": 1, "disagree": 2, "too_close_to_tell": 1}, "on_each_pair's_order": {"agree": 5, "disagree": 1}, "mean_difference": 1.35, "mean_absolute_difference_as_percent_of_the_mean_size": 330.5, "mean_absolute_difference_in_changes_between_members_as_percent_of_their_mean_size": 71.6}}}, {"quantity": "the energy for the atom to leave with its ligands, in eV", "methods_and_checks": ["A model of a step in thermal atomic layer etching. Materials and reagents are varied systematically, so this pair needn't be a known or workable etch. Each value is the energy of its equation's right side less the left, so a large positive one is a very unfavourable step. What isn't in square brackets is a gas. Each gas is the one written molecule, though some would condense or form dimers, as those of Al and Ga do strongly. Plane-wave PAW DFT, with no zero-point terms. Learned potentials proposed the structures, r²SCAN+rVV10 converged them, and any other method is a single point on those. RPBE has no dispersion term, so can put a state that dispersion binds, as it does a large adsorbed molecule, far too high. This sort missed our check against the temperatures at which chlorosilanes and TiCl₄ begin to etch fluoride powders, which tests only an order. Over 17 cases, the energy of an atom's whole removal from one flat face in r²SCAN+rVV10 put 28 of 38 like pairs (74%) in the measured order, where the mark was 75% and chance gives 50%. Those cases rest on seven slabs, and no other ligand or sort of surface was tested. With two or more ligands on the atom, one search alone can miss a far lower form. "], "members": [{"member": "1", "note": "[Zr with 1 hfac] → [vacancy] + ZrF₃(hfac). It starts from a rebuilt surface, 0.85 eV below the prepared one in r²SCAN+rVV10, in which the Zr atom has already come out onto the surface, 6.4 Å from its site, and has 6 F as neighbours. An O and an F have also traded sites 8 Å from that atom, which gives 0.2 eV of that gain. With 1 hfac, 1 of the surface's own O has changed site. That state's energy includes this, on which the methods can differ much. With 1 hfac, the Zr atom has moved 6.4 Å from its place in the rebuilt surface. The whole face can rebuild to a lower form. Its own record lists a doubt.", "r²SCAN+rVV10": 3.21, "HSE06-D3(BJ)": 2.97, "rev-vdW-DF2": 2.4, "RPBE": -0.07, "ωB97M-V": 3.34}, {"member": "2", "note": "[Zr with 2 hfac] → [vacancy] + ZrF₂(hfac)₂. It starts from a rebuilt surface, 0.85 eV below the prepared one in r²SCAN+rVV10, in which the Zr atom has already come out onto the surface, 6.4 Å from its site, and has 6 F as neighbours. An O and an F have also traded sites 8 Å from that atom, which gives 0.2 eV of that gain. With 2 hfac, 1 of the surface's own O has changed site. That state's energy includes this, on which the methods can differ much. The whole face can rebuild to a lower form. Its own record lists a doubt.", "r²SCAN+rVV10": 3.38, "HSE06-D3(BJ)": 3.16, "rev-vdW-DF2": 2.48, "RPBE": -0.32, "ωB97M-V": 3.48}, {"member": "3", "note": "[Zr with 3 hfac] → [vacancy] + ZrF(hfac)₃. It starts from a rebuilt surface, 0.85 eV below the prepared one in r²SCAN+rVV10, in which the Zr atom has already come out onto the surface, 6.4 Å from its site, and has 6 F as neighbours. An O and an F have also traded sites 8 Å from that atom, which gives 0.2 eV of that gain. With 3 hfac, 1 of the surface's own O has changed site. That state's energy includes this, on which the methods can differ much. With 3 hfac, the Zr atom has moved 6.5 Å from its place in the rebuilt surface. The whole face can rebuild to a lower form. Its own record lists a doubt.", "r²SCAN+rVV10": 3.29, "HSE06-D3(BJ)": 2.91, "rev-vdW-DF2": 2.3, "RPBE": -1.11, "ωB97M-V": 3.38}, {"member": "4", "note": "[Zr with 4 hfac] → [vacancy] + Zr(hfac)₄. It starts from a rebuilt surface, 0.85 eV below the prepared one in r²SCAN+rVV10, in which the Zr atom has already come out onto the surface, 6.4 Å from its site, and has 6 F as neighbours. An O and an F have also traded sites 8 Å from that atom, which gives 0.2 eV of that gain. With 4 hfac, 1 of the surface's own O has changed site. That state's energy includes this, on which the methods can differ much. With 4 hfac, the Zr atom has moved 2.4 Å from its place in the rebuilt surface, and is already partly removed. The whole face can rebuild to a lower form. Its own record lists a doubt.", "r²SCAN+rVV10": 2.71, "HSE06-D3(BJ)": 2.18, "rev-vdW-DF2": 1.64, "RPBE": -2.47, "ωB97M-V": 2.78}], "agreement": {"margin": 0.03, "all methods but RPBE": {"on_each_member's_sign": {"agree": 4, "disagree": 0}, "on_each_pair's_order": {"agree": 5, "disagree": 1}}, "all methods": {"on_each_member's_sign": {"agree": 0, "disagree": 4}, "on_each_pair's_order": {"agree": 4, "disagree": 2}}, "HSE06-D3(BJ) against r²SCAN+rVV10": {"on_each_member's_sign": {"agree": 4, "disagree": 0}, "on_each_pair's_order": {"agree": 5, "disagree": 1}, "mean_difference": -0.342, "mean_absolute_difference_as_percent_of_the_mean_size": 10.9, "mean_absolute_difference_in_changes_between_members_as_percent_of_their_mean_size": 51.2}, "rev-vdW-DF2 against r²SCAN+rVV10": {"on_each_member's_sign": {"agree": 4, "disagree": 0}, "on_each_pair's_order": {"agree": 5, "disagree": 1}, "mean_difference": -0.943, "mean_absolute_difference_as_percent_of_the_mean_size": 29.9, "mean_absolute_difference_in_changes_between_members_as_percent_of_their_mean_size": 41.6}, "ωB97M-V against r²SCAN+rVV10": {"on_each_member's_sign": {"agree": 4, "disagree": 0}, "on_each_pair's_order": {"agree": 6, "disagree": 0}, "mean_difference": 0.0975, "mean_absolute_difference_as_percent_of_the_mean_size": 3.1, "mean_absolute_difference_in_changes_between_members_as_percent_of_their_mean_size": 9.1}, "RPBE against r²SCAN+rVV10": {"on_each_member's_sign": {"agree": 0, "disagree": 4}, "on_each_pair's_order": {"agree": 4, "disagree": 2}, "mean_difference": -4.14, "mean_absolute_difference_as_percent_of_the_mean_size": 131.5, "mean_absolute_difference_in_changes_between_members_as_percent_of_their_mean_size": 306.2}}}, {"quantity": "the energy of the whole removal from this site, in eV", "methods_and_checks": ["A model of a step in thermal atomic layer etching. Materials and reagents are varied systematically, so this pair needn't be a known or workable etch. Each value is the energy of its equation's right side less the left, so a large positive one is a very unfavourable step. What isn't in square brackets is a gas. Each gas is the one written molecule, though some would condense or form dimers, as those of Al and Ga do strongly. Plane-wave PAW DFT, with no zero-point terms. Learned potentials proposed the structures, r²SCAN+rVV10 converged them, and any other method is a single point on those. RPBE has no dispersion term, so can put a state that dispersion binds, as it does a large adsorbed molecule, far too high. This sort missed our check against the temperatures at which chlorosilanes and TiCl₄ begin to etch fluoride powders, which tests only an order. Over 17 cases, the energy of an atom's whole removal from one flat face in r²SCAN+rVV10 put 28 of 38 like pairs (74%) in the measured order, where the mark was 75% and chance gives 50%. Those cases rest on seven slabs, and no other ligand or sort of surface was tested. With two or more ligands on the atom, one search alone can miss a far lower form. "], "members": [{"member": "1", "note": "[surface] + Hhfac → [vacancy] + ZrF₃(hfac) + HF. It starts from a rebuilt surface, 0.85 eV below the prepared one in r²SCAN+rVV10, in which the Zr atom has already come out onto the surface, 6.4 Å from its site, and has 6 F as neighbours. An O and an F have also traded sites 8 Å from that atom, which gives 0.2 eV of that gain. The whole face can rebuild to a lower form. Its own record lists a doubt.", "r²SCAN+rVV10": 2.57, "HSE06-D3(BJ)": 2.39, "rev-vdW-DF2": 2.12, "RPBE": 1.13, "ωB97M-V": 2.58}, {"member": "2", "note": "[surface] + 2 Hhfac → [vacancy] + ZrF₂(hfac)₂ + 2 HF. It starts from a rebuilt surface, 0.85 eV below the prepared one in r²SCAN+rVV10, in which the Zr atom has already come out onto the surface, 6.4 Å from its site, and has 6 F as neighbours. An O and an F have also traded sites 8 Å from that atom, which gives 0.2 eV of that gain. The whole face can rebuild to a lower form. Its own record lists a doubt.", "r²SCAN+rVV10": 2.24, "HSE06-D3(BJ)": 2.12, "rev-vdW-DF2": 1.89, "RPBE": 1.31, "ωB97M-V": 2.19}, {"member": "3", "note": "[surface] + 3 Hhfac → [vacancy] + ZrF(hfac)₃ + 3 HF. It starts from a rebuilt surface, 0.85 eV below the prepared one in r²SCAN+rVV10, in which the Zr atom has already come out onto the surface, 6.4 Å from its site, and has 6 F as neighbours. An O and an F have also traded sites 8 Å from that atom, which gives 0.2 eV of that gain. The whole face can rebuild to a lower form. Its own record lists a doubt.", "r²SCAN+rVV10": 2.14, "HSE06-D3(BJ)": 2.09, "rev-vdW-DF2": 1.9, "RPBE": 1.78, "ωB97M-V": 2.07}, {"member": "4", "note": "[surface] + 4 Hhfac → [vacancy] + Zr(hfac)₄ + 4 HF. It starts from a rebuilt surface, 0.85 eV below the prepared one in r²SCAN+rVV10, in which the Zr atom has already come out onto the surface, 6.4 Å from its site, and has 6 F as neighbours. An O and an F have also traded sites 8 Å from that atom, which gives 0.2 eV of that gain. The whole face can rebuild to a lower form. Its own record lists a doubt.", "r²SCAN+rVV10": 2.05, "HSE06-D3(BJ)": 2.06, "rev-vdW-DF2": 1.89, "RPBE": 2.29, "ωB97M-V": 1.91}], "agreement": {"margin": 0.03, "all methods but RPBE": {"on_each_member's_sign": {"agree": 4, "disagree": 0}, "on_each_pair's_order": {"agree": 3, "disagree": 0, "too_close_to_tell": 3}}, "all methods": {"on_each_member's_sign": {"agree": 4, "disagree": 0}, "on_each_pair's_order": {"agree": 0, "disagree": 6}}, "HSE06-D3(BJ) against r²SCAN+rVV10": {"on_each_member's_sign": {"agree": 4, "disagree": 0}, "on_each_pair's_order": {"agree": 4, "disagree": 0, "too_close_to_tell": 2}, "mean_difference": -0.085, "mean_absolute_difference_as_percent_of_the_mean_size": 4.0, "mean_absolute_difference_in_changes_between_members_as_percent_of_their_mean_size": 38.6}, "rev-vdW-DF2 against r²SCAN+rVV10": {"on_each_member's_sign": {"agree": 4, "disagree": 0}, "on_each_pair's_order": {"agree": 3, "disagree": 0, "too_close_to_tell": 3}, "mean_difference": -0.3, "mean_absolute_difference_as_percent_of_the_mean_size": 13.3, "mean_absolute_difference_in_changes_between_members_as_percent_of_their_mean_size": 59.0}, "ωB97M-V against r²SCAN+rVV10": {"on_each_member's_sign": {"agree": 4, "disagree": 0}, "on_each_pair's_order": {"agree": 6, "disagree": 0}, "mean_difference": -0.0625, "mean_absolute_difference_as_percent_of_the_mean_size": 3.0, "mean_absolute_difference_in_changes_between_members_as_percent_of_their_mean_size": 28.3}, "RPBE against r²SCAN+rVV10": {"on_each_member's_sign": {"agree": 4, "disagree": 0}, "on_each_pair's_order": {"agree": 0, "disagree": 6}, "mean_difference": -0.623, "mean_absolute_difference_as_percent_of_the_mean_size": 33.0, "mean_absolute_difference_in_changes_between_members_as_percent_of_their_mean_size": 338.0}}}]}